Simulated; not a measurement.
{"formula": "HfMnAs2", "space_group": "P-3m1", "property": "magnetic ground state among collinear orders", "method": {"name": "r²SCAN", "program": "dft", "known_error": "On metals of V to Ni other than oxides and halides in our tests, it told rightly whether a magnet has a net moment or is an antiferromagnet in 82 of 96, made strong magnets' net moments 14% too large on average, and gave moments to 13 of 22 that have no magnetic order. Its competing phases and elements may have used any of our builds. Put on one zero, their energies agreed within 0.13 meV per atom in nine of ten, but about one magnetic run in fifty ended in another state."}, "notes": ["The moments are spins alone, and a site's is that within a sphere whose radius is about 0.4 of its atom's shortest bond.", "A label such as As2 counts that element's sites, in the structure's order.", "The values with spin–orbit coupling rest on a further run, with no atom moved and the spins started along c. All the others leave it out.", "The polarisation is averaged over about 0.1 eV.", "Moments that are too large can reverse the polarisation's sign, as they do in iron.", "In our tests r²SCAN made most magnetic metals' net moments too large, a few by over half. A weak moment can be several times too large, and even a large one may not be real."], "caution": "Some of these results are doubtful; see the notes after them.", "values": {"magnetic_order": "ferromagnetic", "kind_of_order_is_decided_in_this_method": true, "net_moment_μB_per_formula_unit": 4.12, "magnetisation_T": 0.63, "site_moments_μB": {"Mn": 4.02, "As2": -0.16}, "spin_polarisation_at_fermi_level_percent": 0, "with_spin_orbit": {"sizes_of_spin_moments_μB": {"Mn": 4.02, "As": {"from": 0.0, "to": 0.16}}, "net_spin_moment_μB_per_formula_unit": 4.11}, "without_it_on_the_same_k_points": {"sizes_of_spin_moments_μB": {"Mn": 4.02, "As": {"from": 0.0, "to": 0.16}}, "net_spin_moment_μB_per_formula_unit": 4.11}, "list_of_orders": [{"order": "parallel spins", "energy_meV_per_magnetic_atom": 0}, {"order": "spins opposed in none of the Mn–Mn pairs at 3.68 Å and all at 9.70 Å", "energy_meV_per_magnetic_atom": 9.9}, {"order": "spins opposed in 2/3 of the Mn–Mn pairs at 3.68 Å and 1/3 at 9.70 Å", "energy_meV_per_magnetic_atom": 19.2}, {"order": "spins opposed in 2/3 of the Mn–Mn pairs at 3.68 Å and 2/3 at 9.70 Å", "energy_meV_per_magnetic_atom": 19.9}, {"order": "spins opposed in all of the Mn–Mn pairs at 3.68 Å and all at 9.70 Å", "energy_meV_per_magnetic_atom": 168}]}, "structure": {"cell": {"a": 3.758, "c": 12.424}, "sites": [["Hf", "2d", "1/3", "2/3", 0.1263], ["Mn", "2d", "1/3", "2/3", 0.3806], ["As", "1a", 0, 0, 0], ["As", "1b", 0, 0, 0.5], ["As", "2d", "1/3", "2/3", 0.7417]], "relaxed_in": "r²SCAN", "starting_structure": "a calculated one from the Open Quantum Materials Database"}, "ground_state": {"method": "r²SCAN", "program": "dft", "energy_above_hull_meV_per_atom": 31}, "notes_on_the_results": {"notes": ["By their coarse meshes of k-points, the list's energies can be several meV off.", "The crystal lies 31 meV per atom above another structure of this formula, one from our own calculations in space group P-3m1 too but with its atoms arranged differently.", "This is the lowest state found from eight collinear starts. The list's distances and energies, per Mn, are from rougher runs with fewer k-points, on the structure relaxed from parallel spins. With the two compared states relaxed and with the full k-points, the best other state (spins opposed in 2/3 of the pairs at 3.68 Å and 1/3 at 9.70 Å) lies 10.3 meV per Mn higher. The list leaves out further states, from +187 up."]}}